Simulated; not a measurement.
{"series": "Loss of a proton from M(I) with 1 × glycinate, at a net charge of 0", "what_changes": "the element M", "about": "These values are gathered from the members' own records, and the series may have further members that aren't given here. A pair of members is compared in the methods that have both. The methods disagree on it if two put it in opposite orders, each by more than any stated margin, and it's otherwise too close to tell if one is within that margin. Signs are counted likewise. A percentage is null where the mean size is within the margin. Agreement between methods doesn't show that they're right.", "quantities": [{"quantity": "pKa, with 12 outer waters", "methods_and_checks": ["Single points in def2-TZVPD and SMD water, with any CCSD(T) in a local approximation (DLPNO) and near its basis limit, on B3LYP-D4's structures and vibrations of the lowest forms that a learned potential proposed, at 25 °C. Any CCSD(T) has ωB97M-V's outer waters. All methods share their arrangements, which scatter by about 6 kJ/mol a solute, so small differences between members may be chance. Against 183 pKa values of complexes and oxoacids that were measured, or follow from measured constants, ωB97M-V's values with 12 outer waters were 1.6 powers of ten off on average (26% of their mean size), with a mean error of −0.3. The other methods' average misses were: PBE0-D3(BJ) 2.2, r²SCAN-D4 2.6, CCSD(T) 2.1 (on 81). Between like-charged cases that differ only in the ion or the ligand, the 1548 changes were off by 55% of their measured mean size, and 90% of the 1221 of a power of ten or more had the right sign. Within one oxidation state, the 563 changes were off by 80% of their measured mean size, and 85% of the 362 of a power of ten or more had the right sign. The check of ωB97M-V, whose marks were 2 powers of ten, 50% and 85%, was missed. "], "members": [{"member": "Cu", "note": "[Cu(C₂H₄NO₂)(H₂O)] ⇌ [Cu(C₂H₄NO₂)(OH)]⁻ + H⁺.", "ωB97M-V": 9.0, "PBE0-D3(BJ)": 7.7, "r²SCAN-D4": 6.5, "CCSD(T)": 7.7}, {"member": "Ag", "note": "[Ag(C₂H₄NO₂)(H₂O)₂] ⇌ [Ag(C₂H₄NO₂)(OH)]⁻ + H₂O + H⁺.", "ωB97M-V": 9.9, "PBE0-D3(BJ)": 9.0, "r²SCAN-D4": 7.4}, {"member": "Au", "note": "[Au(C₂H₄NO₂)(H₂O)] ⇌ [Au(C₂H₄NO₂)(OH)]⁻ + H⁺.", "ωB97M-V": 5.3, "PBE0-D3(BJ)": 4.6, "r²SCAN-D4": 3.3, "CCSD(T)": 5.0}], "agreement": {"margin": 0.5, "all methods": {"on_each_member's_sign": {"agree": 3, "disagree": 0}, "on_each_pair's_order": {"agree": 3, "disagree": 0}}, "PBE0-D3(BJ) against ωB97M-V": {"on_each_member's_sign": {"agree": 3, "disagree": 0}, "on_each_pair's_order": {"agree": 3, "disagree": 0}, "mean_difference": -0.967, "mean_absolute_difference_as_percent_of_the_mean_size": 12.0, "mean_absolute_difference_in_changes_between_members_as_percent_of_their_mean_size": 13.0}, "r²SCAN-D4 against ωB97M-V": {"on_each_member's_sign": {"agree": 3, "disagree": 0}, "on_each_pair's_order": {"agree": 3, "disagree": 0}, "mean_difference": -2.33, "mean_absolute_difference_as_percent_of_the_mean_size": 28.9, "mean_absolute_difference_in_changes_between_members_as_percent_of_their_mean_size": 10.9}, "CCSD(T) against ωB97M-V": {"on_each_member's_sign": {"agree": 2, "disagree": 0}, "on_each_pair's_order": {"agree": 1, "disagree": 0}, "mean_difference": -0.8, "mean_absolute_difference_as_percent_of_the_mean_size": 11.2, "mean_absolute_difference_in_changes_between_members_as_percent_of_their_mean_size": 27.0}}}, {"quantity": "pKa, with no outer waters", "methods_and_checks": ["Single points in def2-TZVPD and SMD water, with any CCSD(T) in a local approximation (DLPNO) and near its basis limit, on B3LYP-D4's structures and vibrations of the lowest forms that a learned potential proposed, at 25 °C. Each species' form was chosen by ωB97M-V, allowing for outer waters, and so needn't be its lowest without them, or in another method. Against 184 pKa values of complexes and oxoacids that were measured, or follow from measured constants, ωB97M-V's values with no outer waters were 3.7 powers of ten off on average (61% of their mean size), with a mean error of −1.6. The other methods' average misses were: PBE0-D3(BJ) 3.7, r²SCAN-D4 3.6, LC-ωPBE-D3(BJ) 3.8, CCSD(T) 4.3 (on 98). Between like-charged cases that differ only in the ion or the ligand, the 1583 changes were off by 91% of their measured mean size, and 87% of the 1256 of a power of ten or more had the right sign. Within one oxidation state, the 564 changes were off by 118% of their measured mean size, and 85% of the 363 of a power of ten or more had the right sign. The check of ωB97M-V, whose marks were 2 powers of ten, 50% and 85%, was missed. "], "members": [{"member": "Cu", "note": "[Cu(C₂H₄NO₂)(H₂O)] ⇌ [Cu(C₂H₄NO₂)(OH)]⁻ + H⁺.", "ωB97M-V": 9.8, "PBE0-D3(BJ)": 12.0, "r²SCAN-D4": 9.7, "LC-ωPBE-D3(BJ)": 12.2, "CCSD(T)": 10.2}, {"member": "Ag", "note": "[Ag(C₂H₄NO₂)(H₂O)₃] ⇌ [Ag(C₂H₄NO₂)(OH)]⁻ + 2 H₂O + H⁺.", "ωB97M-V": 9.2, "PBE0-D3(BJ)": 10.7, "r²SCAN-D4": 9.6, "LC-ωPBE-D3(BJ)": 10.4, "CCSD(T)": 8.5}, {"member": "Au", "note": "[Au(C₂H₄NO₂)(H₂O)] ⇌ [Au(C₂H₄NO₂)(OH)]⁻ + H⁺.", "ωB97M-V": 4.6, "PBE0-D3(BJ)": 6.4, "r²SCAN-D4": 4.5, "LC-ωPBE-D3(BJ)": 7.1, "CCSD(T)": 5.9}], "agreement": {"margin": 0.5, "all methods": {"on_each_member's_sign": {"agree": 3, "disagree": 0}, "on_each_pair's_order": {"agree": 2, "disagree": 0, "too_close_to_tell": 1}}, "PBE0-D3(BJ) against ωB97M-V": {"on_each_member's_sign": {"agree": 3, "disagree": 0}, "on_each_pair's_order": {"agree": 3, "disagree": 0}, "mean_difference": 1.83, "mean_absolute_difference_as_percent_of_the_mean_size": 23.3, "mean_absolute_difference_in_changes_between_members_as_percent_of_their_mean_size": 13.5}, "r²SCAN-D4 against ωB97M-V": {"on_each_member's_sign": {"agree": 3, "disagree": 0}, "on_each_pair's_order": {"agree": 2, "disagree": 0, "too_close_to_tell": 1}, "mean_difference": 0.0667, "mean_absolute_difference_as_percent_of_the_mean_size": 2.5, "mean_absolute_difference_in_changes_between_members_as_percent_of_their_mean_size": 9.6}, "LC-ωPBE-D3(BJ) against ωB97M-V": {"on_each_member's_sign": {"agree": 3, "disagree": 0}, "on_each_pair's_order": {"agree": 3, "disagree": 0}, "mean_difference": 2.03, "mean_absolute_difference_as_percent_of_the_mean_size": 25.8, "mean_absolute_difference_in_changes_between_members_as_percent_of_their_mean_size": 25.0}, "CCSD(T) against ωB97M-V": {"on_each_member's_sign": {"agree": 3, "disagree": 0}, "on_each_pair's_order": {"agree": 3, "disagree": 0}, "mean_difference": 0.333, "mean_absolute_difference_as_percent_of_the_mean_size": 10.2, "mean_absolute_difference_in_changes_between_members_as_percent_of_their_mean_size": 38.5}}}]}